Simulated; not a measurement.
{"formula": "BaSr(CO3)2", "space_group": "C2/c", "property": "infrared spectrum", "method": {"name": "r²SCAN, from the harmonic vibrations at Γ and the Born charges", "program": "dft", "known_error": "In our tests of r²SCAN on 200 measured infrared and Raman lines of 41 crystals, half of the frequencies were within 1.6% and nine in ten within 7%, soft ones worst, but no intensity was compared with a measurement."}, "notes": ["By symmetry, the optical modes are 14Ag + 16Bg, seen in Raman spectra alone; and 13Au + 14Bu, seen in infrared spectra alone.", "Only a few kinds of bond are examined in naming a mode's motion, so it may also stretch others.", "The lines are at their harmonic, transverse frequencies. Stability away from Γ wasn't calculated. Intensities are areas, averaged over directions and for a mole of the formula as it's written. A relative one has the largest as 100, and is null where symmetry forbids the line. Brackets give the direction of the field that is absorbed. Only the main shares of the kinetic energy are given.", "The remaining notes are on the crystal's structure and ground state.", "The gap in r²SCAN is typically 20 to 30% too narrow, by our tests."], "values": {"infrared_active_lines": 27, "strongest_line_cm-1": 1399, "its_intensity_km_per_mol": 2856, "total_intensity_km_per_mol": 6793, "highest_polar_longitudinal_frequency_cm-1": 1548, "lines": [{"frequency_cm-1": 72, "symmetry": "Bg", "relative_intensity": null, "raman_active": true, "kinetic_energy": "Ba 68%, Sr 20%"}, {"frequency_cm-1": 83, "symmetry": "Ag", "relative_intensity": null, "raman_active": true, "kinetic_energy": "Ba 49%, Sr 23%, O 22%"}, {"frequency_cm-1": 93, "symmetry": "Ag", "relative_intensity": null, "raman_active": true, "kinetic_energy": "Ba 39%, Sr 34%, O 23%"}, {"frequency_cm-1": 94, "symmetry": "Bu (⊥ b)", "relative_intensity": 0, "raman_active": false, "kinetic_energy": "O 90%", "motion": "turns CO₃ groups"}, {"frequency_cm-1": 96, "symmetry": "Bu (⊥ b)", "relative_intensity": 0, "raman_active": false, "kinetic_energy": "Ba 43%, Sr 31%, O 21%"}, {"frequency_cm-1": 97, "symmetry": "Au (∥ b)", "relative_intensity": 0, "raman_active": false, "kinetic_energy": "Sr 36%, O 31%, Ba 28%"}, {"frequency_cm-1": 101, "symmetry": "Bg", "relative_intensity": null, "raman_active": true, "kinetic_energy": "Ba 67%, Sr 17%"}, {"frequency_cm-1": 107, "symmetry": "Bg", "relative_intensity": null, "raman_active": true, "kinetic_energy": "Ba 48%, Sr 36%"}, {"frequency_cm-1": 119, "symmetry": "Bu (⊥ b)", "relative_intensity": 1, "raman_active": false, "kinetic_energy": "Ba 56%, Sr 29%"}, {"frequency_cm-1": 126, "symmetry": "Bg", "relative_intensity": null, "raman_active": true, "kinetic_energy": "O 83%"}, {"frequency_cm-1": 127, "symmetry": "Au (∥ b)", "relative_intensity": 2, "raman_active": false, "kinetic_energy": "O 69%, Ba 24%"}, {"frequency_cm-1": 142, "symmetry": "Ag", "relative_intensity": null, "raman_active": true, "kinetic_energy": "O 79%"}, {"frequency_cm-1": 147, "symmetry": "Bg", "relative_intensity": null, "raman_active": true, "kinetic_energy": "Sr 66%, O 31%"}, {"frequency_cm-1": 156, "symmetry": "Au (∥ b)", "relative_intensity": 0, "raman_active": false, "kinetic_energy": "O 91%", "motion": "turns CO₃ groups"}, {"frequency_cm-1": 157, "symmetry": "Bu (⊥ b)", "relative_intensity": 4, "raman_active": false, "kinetic_energy": "O 74%, Sr 21%", "motion": "turns CO₃ groups"}, {"frequency_cm-1": 160, "symmetry": "Ag", "relative_intensity": null, "raman_active": true, "kinetic_energy": "O 87%", "motion": "shifts CO₃ groups"}, {"frequency_cm-1": 160, "symmetry": "Bg", "relative_intensity": null, "raman_active": true, "kinetic_energy": "O 81%"}, {"frequency_cm-1": 165, "symmetry": "Bg", "relative_intensity": null, "raman_active": true, "kinetic_energy": "O 71%, Sr 17%"}, {"frequency_cm-1": 168, "symmetry": "Bu (⊥ b)", "relative_intensity": 8, "raman_active": false, "kinetic_energy": "O 65%"}, {"frequency_cm-1": 180, "symmetry": "Bu (⊥ b)", "relative_intensity": 4, "raman_active": false, "kinetic_energy": "O 75%, Sr 17%"}, {"frequency_cm-1": 185, "symmetry": "Ag", "relative_intensity": null, "raman_active": true, "kinetic_energy": "O 78%", "motion": "shifts CO₃ groups"}, {"frequency_cm-1": 185, "symmetry": "Au (∥ b)", "relative_intensity": 4, "raman_active": false, "kinetic_energy": "O 75%", "motion": "shifts CO₃ groups"}, {"frequency_cm-1": 193, "symmetry": "Ag", "relative_intensity": null, "raman_active": true, "kinetic_energy": "O 70%, Sr 21%"}, {"frequency_cm-1": 198, "symmetry": "Au (∥ b)", "relative_intensity": 4, "raman_active": false, "kinetic_energy": "O 64%, Sr 25%", "motion": "shifts CO₃ groups"}, {"frequency_cm-1": 201, "symmetry": "Bg", "relative_intensity": null, "raman_active": true, "kinetic_energy": "O 75%", "motion": "shifts CO₃ groups"}, {"frequency_cm-1": 208, "symmetry": "Bu (⊥ b)", "relative_intensity": 0, "raman_active": false, "kinetic_energy": "O 76%"}, {"frequency_cm-1": 219, "symmetry": "Bg", "relative_intensity": null, "raman_active": true, "kinetic_energy": "O 86%", "motion": "turns CO₃ groups"}, {"frequency_cm-1": 222, "symmetry": "Au (∥ b)", "relative_intensity": 3, "raman_active": false, "kinetic_energy": "O 89%", "motion": "turns CO₃ groups"}, {"frequency_cm-1": 227, "symmetry": "Ag", "relative_intensity": null, "raman_active": true, "kinetic_energy": "O 87%", "motion": "turns CO₃ groups"}, {"frequency_cm-1": 228, "symmetry": "Bu (⊥ b)", "relative_intensity": 6, "raman_active": false, "kinetic_energy": "O 73%, Sr 21%"}, {"frequency_cm-1": 234, "symmetry": "Bg", "relative_intensity": null, "raman_active": true, "kinetic_energy": "O 78%"}, {"frequency_cm-1": 281, "symmetry": "Ag", "relative_intensity": null, "raman_active": true, "kinetic_energy": "O 95%", "motion": "turns CO₃ groups"}, {"frequency_cm-1": 281, "symmetry": "Au (∥ b)", "relative_intensity": 0, "raman_active": false, "kinetic_energy": "O 95%", "motion": "turns CO₃ groups"}, {"frequency_cm-1": 684, "symmetry": "Bu (⊥ b)", "relative_intensity": 0, "raman_active": false, "kinetic_energy": "O 92%", "motion": "bends CO₃ groups"}, {"frequency_cm-1": 686, "symmetry": "Bg", "relative_intensity": null, "raman_active": true, "kinetic_energy": "O 92%", "motion": "bends CO₃ groups"}, {"frequency_cm-1": 688, "symmetry": "Ag", "relative_intensity": null, "raman_active": true, "kinetic_energy": "O 92%", "motion": "bends CO₃ groups"}, {"frequency_cm-1": 692, "symmetry": "Au (∥ b)", "relative_intensity": 0, "raman_active": false, "kinetic_energy": "O 92%", "motion": "bends CO₃ groups"}, {"frequency_cm-1": 700, "symmetry": "Bu (⊥ b)", "relative_intensity": 0, "raman_active": false, "kinetic_energy": "O 92%", "motion": "bends CO₃ groups"}, {"frequency_cm-1": 702, "symmetry": "Bg", "relative_intensity": null, "raman_active": true, "kinetic_energy": "O 91%", "motion": "bends CO₃ groups"}, {"frequency_cm-1": 706, "symmetry": "Ag", "relative_intensity": null, "raman_active": true, "kinetic_energy": "O 93%", "motion": "bends CO₃ groups"}, {"frequency_cm-1": 710, "symmetry": "Au (∥ b)", "relative_intensity": 0, "raman_active": false, "kinetic_energy": "O 91%", "motion": "bends CO₃ groups"}, {"frequency_cm-1": 863, "symmetry": "Bu (⊥ b)", "relative_intensity": 3, "raman_active": false, "kinetic_energy": "C 80%, O 20%", "motion": "bends CO₃ groups"}, {"frequency_cm-1": 863, "symmetry": "Bg", "relative_intensity": null, "raman_active": true, "kinetic_energy": "C 79%, O 21%", "motion": "bends CO₃ groups"}, {"frequency_cm-1": 864, "symmetry": "Au (∥ b)", "relative_intensity": 0, "raman_active": false, "kinetic_energy": "C 79%, O 21%", "motion": "bends CO₃ groups"}, {"frequency_cm-1": 865, "symmetry": "Ag", "relative_intensity": null, "raman_active": true, "kinetic_energy": "C 79%, O 21%", "motion": "bends CO₃ groups"}, {"frequency_cm-1": 1084, "symmetry": "Au (∥ b)", "relative_intensity": 0, "raman_active": false, "kinetic_energy": "O 100%", "motion": "stretches C–O symmetrically"}, {"frequency_cm-1": 1084, "symmetry": "Bg", "relative_intensity": null, "raman_active": true, "kinetic_energy": "O 100%", "motion": "stretches C–O symmetrically"}, {"frequency_cm-1": 1086, "symmetry": "Bu (⊥ b)", "relative_intensity": 0, "raman_active": false, "kinetic_energy": "O 100%", "motion": "stretches C–O symmetrically"}, {"frequency_cm-1": 1087, "symmetry": "Ag", "relative_intensity": null, "raman_active": true, "kinetic_energy": "O 100%", "motion": "stretches C–O symmetrically"}, {"frequency_cm-1": 1399, "symmetry": "Bu (⊥ b)", "relative_intensity": 100, "raman_active": false, "kinetic_energy": "C 74%, O 26%", "motion": "stretches C–O antisymmetrically"}, {"frequency_cm-1": 1419, "symmetry": "Au (∥ b)", "relative_intensity": 70, "raman_active": false, "kinetic_energy": "C 73%, O 27%", "motion": "stretches C–O antisymmetrically"}, {"frequency_cm-1": 1444, "symmetry": "Bg", "relative_intensity": null, "raman_active": true, "kinetic_energy": "C 73%, O 27%", "motion": "stretches C–O antisymmetrically"}, {"frequency_cm-1": 1445, "symmetry": "Ag", "relative_intensity": null, "raman_active": true, "kinetic_energy": "C 73%, O 27%", "motion": "stretches C–O antisymmetrically"}, {"frequency_cm-1": 1452, "symmetry": "Bu (⊥ b)", "relative_intensity": 3, "raman_active": false, "kinetic_energy": "C 73%, O 27%", "motion": "stretches C–O antisymmetrically"}, {"frequency_cm-1": 1459, "symmetry": "Ag", "relative_intensity": null, "raman_active": true, "kinetic_energy": "C 73%, O 27%", "motion": "stretches C–O antisymmetrically"}, {"frequency_cm-1": 1461, "symmetry": "Bg", "relative_intensity": null, "raman_active": true, "kinetic_energy": "C 72%, O 28%", "motion": "stretches C–O antisymmetrically"}, {"frequency_cm-1": 1475, "symmetry": "Au (∥ b)", "relative_intensity": 20, "raman_active": false, "kinetic_energy": "C 72%, O 28%", "motion": "stretches C–O antisymmetrically"}]}, "structure": {"cell": {"a": 8.672, "b": 10.243, "c": 7.024, "beta": 111.14}, "sites": [["Ba", "4e", 0, 0.1452, 0.25], ["Sr", "4e", 0, 0.5985, 0.25], ["C", "8f", 0.2475, 0.3802, 0.28], ["O", "8f", 0.1074, 0.3809, 0.1302], ["O", "8f", 0.1711, 0.2266, 0.6656], ["O", "8f", 0.1997, 0.0135, 0.6187]], "relaxed_in": "r²SCAN", "starting_structure": "a calculated one from the Alexandria database"}, "ground_state": {"method": "r²SCAN", "program": "dft", "energy_above_hull_meV_per_atom": 15, "magnetic_order": "none"}, "notes_on_the_results": {"notes": ["The Born charges, as means over directions and each element's atoms, are 2.61 for Ba, 2.57 for Sr, 2.14 for C and −1.58 for O. A line's dipole needn't follow from the mean Born charges, since their principal values run from 0.18 to 3.20 for C and from −2.60 to −0.83 for O."]}, "run_times": {"this_property": ["r²SCAN DFPT Γ-point phonons, permittivity and Born charges with their ground state (20 atoms, 36 k-points, further k-points of its own for the field's response): 41 s on 16 vCPUs (Intel Xeon)."]}}